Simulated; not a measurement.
{"formula": "Y6Bi5Sb", "space_group": "C2/m", "property": "orbital make-up of the electronic states", "method": {"name": "r²SCAN+rVV10, with Löwdin's projections of the states", "program": "our DFT code", "known_error": "In our tests on 61 crystals, our DFT code and VASP agreed within 0.05 eV on a centre and 1 point on a share nine times in ten, but another choice of orbitals often changes a share by 10 to 60% of itself, and typically moves a centre by 0.1 eV, or by 0.3 for an early metal's d and 0.7 for a metal's p."}, "notes": ["Our DFT code projects the states on free atoms' orbitals, made orthogonal by Löwdin's method, and our own script averages over energy, so counts and shares are approximate.", "A shell's centre is the mean energy of the middle 80% of its filled states, over all its element's atoms, and its marks are the means around their 10% and 90% points. Its count includes its share of the bonds, so a formally empty shell has one too.", "Energies are from the Fermi level, and states are counted down to −17 eV. A shell may have gaps between its marks, so its centre is a mean and needn't be a level. Weight in a distant band can pull a mark far out, and the centre too.", "Densities of states are of both spins, and are converged to about 5%, except beside narrow peaks and in dips. Those at the Fermi level are averaged over about 0.1 eV, so beside a steep edge they take in its tail.", "The rest of the states lies in shells that aren't named, such as most elements' outer s, or in no orbital, as between the atoms. Most metals' empty p shells aren't projected on, so their neighbours' counts and shares take in part of that weight.", "The d shell of Y is wide enough to take in part of the neighbours' states, so its weight in the filled states and at the Fermi level can be too high.", "These states are calculated without spin–orbit coupling, which would split Bi 6p and Sb 5p."], "values": {"filled_shells": {"Y 4d": {"electrons_per_atom": 1.9, "centre_eV": null, "lower_mark_eV": null, "upper_mark_eV": -1.1}, "Bi 6s": {"electrons_per_atom": 1.6, "centre_eV": -10.83, "lower_mark_eV": -11.2, "upper_mark_eV": -10.3}, "Bi 6p": {"electrons_per_atom": 3.9, "centre_eV": -2.29, "lower_mark_eV": -3.7, "upper_mark_eV": -1.1}, "Sb 5s": {"electrons_per_atom": 1.5, "centre_eV": -9.33, "lower_mark_eV": -9.4, "upper_mark_eV": -8.7}, "Sb 5p": {"electrons_per_atom": 3.9, "centre_eV": -2.47, "lower_mark_eV": -3.7, "upper_mark_eV": -1.3}}, "states_at_the_fermi_level_per_eV_per_atom": 0.12, "mean_states_per_eV_per_atom_in_ranges_from_the_fermi_level": {"−1.5 to 0 eV": 0.37, "−0.3 to 0 eV": 0.099, "0 to 0.3 eV": 0.13, "0 to 1.5 eV": 0.32}, "shares_at_the_fermi_level_percent": {"Y 4d": 62, "Bi 6p": 30, "Sb 5p": 5, "the rest": 3}, "states_at_the_fermi_level_per_eV_per_atom_of_its_element": {"Y 4d": 0.15, "Bi 6s": 0.0, "Bi 6p": 0.086, "Sb 5s": 0.0, "Sb 5p": 0.072}}, "structure": {"cell": {"a": 7.683, "b": 13.305, "c": 7.687, "beta": 109.45}, "sites": [["Y", "4i", 0.253, 0, 0.7489], ["Y", "8j", 0.2476, 0.335, 0.7479], ["Bi", "2a", 0, 0, 0], ["Bi", "4g", 0, 0.3322, 0], ["Bi", "4h", 0, 0.1665, 0.5], ["Sb", "2d", 0, 0.5, 0.5]], "relaxed_in": "r²SCAN+rVV10", "starting_structure": "a calculated one from the Alexandria database"}, "ground_state": {"method": "r²SCAN+rVV10", "program": "our DFT code", "energy_above_hull_meV_per_atom": 0, "magnetic_order": "none"}, "notes_on_the_results": {"notes": ["Part of Y 4d lies far down, among the s bands, which pull its lower mark down to −7.9 eV, and can pull its centre too, which comes out at −2.43 eV, so neither is given as a value.", "Within 1.5 eV of the Fermi level the density of states, per eV and atom and averaged over about 0.1 eV, is highest (0.99) at the lower end of that range. Within 1.5 eV of the Fermi level it is lowest (0.094) at −0.25 eV.", "The remaining notes are on the crystal's structure and ground state.", "Spin–orbit coupling takes the ground state's density of states at the Fermi level from 0.12 to 0.15 per eV per atom."]}, "run_times": {"this_property": ["Our DFT code, r²SCAN+rVV10 single point with density of states (12 atoms, 180 k-points, 1,089-point k-mesh for the density of states): 54 s on 16 vCPUs (AMD EPYC)."]}}